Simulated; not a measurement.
{"material": "amorphous Zn₀.₈Zr₀.₂O₁.₂ on GaN", "family": "amorphous insulators on GaN and silicon carbide", "design": {"channel": "GaN", "host": "Zn", "guest": "Zr", "share": 0.2, "nitrogen": 0}, "what": "one periodic stack of amorphous Zn₀.₈Zr₀.₂O₁.₂ and GaN(0001), with two interfaces", "formula": "Ga120Zn48Zr12H18N120O81", "method": "Quenched from the melt with the learned potential PET-MAD, and partly relaxed in r²SCAN with the channel's inner planes held. The barriers use this stack's line-up, HSE06 edges for the channel, and dielectric-dependent PBE0 edges for the vibrating glass. The channel is two mirrored halves, whose backs are capped with hydrogen and face each other across a gap.", "check_against_measurements": {"summary": "Barriers for holes were compared with 18 photoemission values from three groups, mostly of simple oxides on GaN. A change of insulator within one group's values was 0.63 eV off, against 1.03 eV for predicting no change, but among the metal oxides alone it was hardly better than predicting no change. Barriers for electrons failed the same check (1.6 eV off, no better than no change), and oxynitrides, the interface's own dipole and the other properties are unchecked.", "properties": {"barrier for holes": {"bar": "missed, with an error in a change of 0.63 eV, where 0.5 was allowed and predicting no change gives 1.03", "least_change_taken_as_resolved": "0.65 eV"}}, "failed": {"barrier for electrons": "an error in a change of 1.63 eV, against a bar of 0.50 and 1.60 for predicting no change"}}, "known_limit": "Against 12 measured cases on GaN and SiC, ten of this method's conduction edges were within about 0.8 eV, as often high as low. MgO's was about 3 eV too low, and that of an oxide of Al and Ti 1.5 eV too high. So a change in the barrier for electrons between insulators was no better than predicting none.", "caveats": ["By our own rule, a cell is partly crystallised if its cations' strongest Bragg peak is over half a perfect crystal's. Glassy ones have 0.15 to 0.4 of it, and some lie between.", "The hybrid's gaps of these glasses can miss those of real films by about 2 eV either way. Silica's is 9.9 eV against a measured 8.9 (Afanas'ev and Stesmans, 2000), and MgO's barriers on GaN are 2.3 eV for holes and 0.1 for electrons, against a measured 1.2 and 2.8 (Supardan and colleagues, 2019)."], "against_photoemission": "This very pair wasn't compared. In the check's ZnO on GaN, the barrier for holes is 0.71 eV below one group's measured value. This design may miss by another amount.", "quench_ps": 13.8, "partly_crystallised": false, "strongest_bragg_peak_of_the_cations": 0.261, "barriers_ev": {"electrons": -0.028, "holes": 0.708}, "r2scan_gap_at_one_k_point_ev": 2.337, "largest_force_left_ev_angstrom": 0.157, "structure_from_learned_potential": {"lattice_angstrom": [[9.567, 5.524, 0.0], [-9.567, 5.524, 0.0], [0.0, 0.0, 48.962]], "sites_fractional": [["Ga", 0.0035, 0.4951, 0.5713], ["Ga", 0.1662, 0.8269, 0.5724], ["Ga", 0.0012, 0.9963, 0.5726], ["Ga", 0.1728, 0.3301, 0.5709], ["Ga", 0.3367, 0.6648, 0.5708], ["Ga", 0.3355, 0.1641, 0.5762], ["Ga", 0.5015, 0.498, 0.5724], ["Ga", 0.6674, 0.8338, 0.5718], ["Ga", 0.4982, 0.9968, 0.574], ["Ga", 0.6671, 0.3298, 0.5743], ["Ga", 0.8387, 0.6635, 0.5725], ["Ga", 0.8323, 0.1632, 0.5724], ["N", 0.1685, 0.6626, 0.5589], ["N", 0.3329, 0.9976, 0.5609], ["N", 0.1703, 0.1603, 0.5601], ["N", 0.3383, 0.4994, 0.5586], ["N", 0.5017, 0.8344, 0.5592], ["N", 0.5009, 0.3302, 0.561], ["N", 0.6704, 0.6657, 0.5604], ["N", 0.8349, 0.9986, 0.5594], ["N", 0.665, 0.1637, 0.5606], ["N", 0.8338, 0.4946, 0.5601], ["N", 0.0012, 0.8298, 0.5594], ["N", 0.0013, 0.3273, 0.5593], ["Ga", 0.1669, 0.6665, 0.5195], ["Ga", 0.3335, 0.0003, 0.5207], ["Ga", 0.1677, 0.1652, 0.5202], ["Ga", 0.3342, 0.5001, 0.5193], ["Ga", 0.5004, 0.8342, 0.5197], ["Ga", 0.4997, 0.3321, 0.5207], ["Ga", 0.6672, 0.6665, 0.5201], ["Ga", 0.8339, 0.0001, 0.5198], ["Ga", 0.6662, 0.1663, 0.5204], ["Ga", 0.8328, 0.4989, 0.5201], ["Ga", 0.0002, 0.833, 0.5199], ["Ga", 0.0, 0.3323, 0.5197], ["N", 0.0, 0.5, 0.5069], ["N", 0.1667, 0.8333, 0.5069], ["N", 0.0, 0.0, 0.5069], ["N", 0.1667, 0.3333, 0.5069], ["N", 0.3333, 0.6667, 0.5069], ["N", 0.3333, 0.1667, 0.5069], ["N", 0.5, 0.5, 0.5069], ["N", 0.6667, 0.8333, 0.5069], ["N", 0.5, 0.0, 0.5069], ["N", 0.6667, 0.3333, 0.5069], ["N", 0.8333, 0.6667, 0.5069], ["N", 0.8333, 0.1667, 0.5069], ["Ga", 0.0, 0.5, 0.467], ["Ga", 0.1667, 0.8333, 0.467], ["Ga", 0.0, 0.0, 0.467], ["Ga", 0.1667, 0.3333, 0.467], ["Ga", 0.3333, 0.6667, 0.467], ["Ga", 0.3333, 0.1667, 0.467], ["Ga", 0.5, 0.5, 0.467], ["Ga", 0.6667, 0.8333, 0.467], ["Ga", 0.5, 0.0, 0.467], ["Ga", 0.6667, 0.3333, 0.467], ["Ga", 0.8333, 0.6667, 0.467], ["Ga", 0.8333, 0.1667, 0.467], ["N", 0.1667, 0.6667, 0.4539], ["N", 0.3333, 1.0, 0.4539], ["N", 0.1667, 0.1667, 0.4539], ["N", 0.3333, 0.5, 0.4539], ["N", 0.5, 0.8333, 0.4539], ["N", 0.5, 0.3333, 0.4539], ["N", 0.6667, 0.6667, 0.4539], ["N", 0.8333, 1.0, 0.4539], ["N", 0.6667, 0.1667, 0.4539], ["N", 0.8333, 0.5, 0.4539], ["N", 0.0, 0.8333, 0.4539], ["N", 1.0, 0.3333, 0.4539], ["Ga", 0.1667, 0.6667, 0.4139], ["Ga", 0.3333, 1.0, 0.4139], ["Ga", 0.1667, 0.1667, 0.4139], ["Ga", 0.3333, 0.5, 0.4139], ["Ga", 0.5, 0.8333, 0.4139], ["Ga", 0.5, 0.3333, 0.4139], ["Ga", 0.6667, 0.6667, 0.4139], ["Ga", 0.8333, 1.0, 0.4139], ["Ga", 0.6667, 0.1667, 0.4139], ["Ga", 0.8333, 0.5, 0.4139], ["Ga", 0.0, 0.8333, 0.4139], ["Ga", 1.0, 0.3333, 0.4139], ["N", 0.0, 0.5, 0.4008], ["N", 0.1667, 0.8333, 0.4008], ["N", 0.0, 0.0, 0.4008], ["N", 0.1667, 0.3333, 0.4008], ["N", 0.3333, 0.6667, 0.4008], ["N", 0.3333, 0.1667, 0.4008], ["N", 0.5, 0.5, 0.4008], ["N", 0.6667, 0.8333, 0.4008], ["N", 0.5, 0.0, 0.4008], ["N", 0.6667, 0.3333, 0.4008], ["N", 0.8333, 0.6667, 0.4008], ["N", 0.8333, 0.1667, 0.4008], ["Ga", 0.0, 0.5, 0.3609], ["Ga", 0.1667, 0.8333, 0.3609], ["Ga", 0.0, 0.0, 0.3609], ["Ga", 0.1667, 0.3333, 0.3609], ["Ga", 0.3333, 0.6667, 0.3609], ["Ga", 0.3333, 0.1667, 0.3609], ["Ga", 0.5, 0.5, 0.3609], ["Ga", 0.6667, 0.8333, 0.3609], ["Ga", 0.5, 0.0, 0.3609], ["Ga", 0.6667, 0.3333, 0.3609], ["Ga", 0.8333, 0.6667, 0.3609], ["Ga", 0.8333, 0.1667, 0.3609], ["N", 0.1667, 0.6667, 0.3478], ["N", 0.3333, 1.0, 0.3478], ["N", 0.1667, 0.1667, 0.3478], ["N", 0.3333, 0.5, 0.3478], ["N", 0.5, 0.8333, 0.3478], ["N", 0.5, 0.3333, 0.3478], ["N", 0.6667, 0.6667, 0.3478], ["N", 0.8333, 1.0, 0.3478], ["N", 0.6667, 0.1667, 0.3478], ["N", 0.8333, 0.5, 0.3478], ["N", 0.0, 0.8333, 0.3478], ["N", 1.0, 0.3333, 0.3478], ["H", 0.3333, 1.0, 0.327], ["H", 0.1667, 0.1667, 0.327], ["H", 0.3333, 0.5, 0.327], ["H", 0.5, 0.8333, 0.327], ["H", 0.6667, 0.6667, 0.327], ["H", 0.6667, 0.1667, 0.327], ["H", 0.8333, 0.5, 0.327], ["H", 0.0, 0.8333, 0.327], ["H", 1.0, 0.3333, 0.327], ["Ga", 0.9978, 0.5058, 0.0016], ["Ga", 0.1662, 0.8358, 0.0006], ["Ga", 0.0032, 0.0042, 0.0017], ["Ga", 0.1643, 0.337, 0.0015], ["Ga", 0.3308, 0.6659, 0.0024], ["Ga", 0.3356, 0.1701, 0.9992], ["Ga", 0.4985, 0.5, 0.9983], ["Ga", 0.6657, 0.8337, 0.001], ["Ga", 0.5027, 0.0023, 0.9987], ["Ga", 0.6704, 0.3396, 0.9977], ["Ga", 0.8334, 0.6733, 0.0006], ["Ga", 0.8319, 0.1655, 0.0002], ["N", 0.1661, 0.6696, 0.0142], ["N", 0.337, 0.0039, 0.0125], ["N", 0.1691, 0.1721, 0.0135], ["N", 0.3332, 0.5, 0.0136], ["N", 0.4994, 0.8351, 0.0133], ["N", 0.503, 0.3365, 0.0118], ["N", 0.6626, 0.6658, 0.0131], ["N", 0.8331, 0.0006, 0.0135], ["N", 0.6668, 0.1702, 0.0119], ["N", 0.8315, 0.5051, 0.0134], ["N", 0.0013, 0.8371, 0.0139], ["N", 0.9959, 0.3349, 0.0131], ["Ga", 0.1665, 0.6673, 0.0536], ["Ga", 0.3344, 0.0009, 0.0525], ["Ga", 0.1677, 0.1675, 0.0532], ["Ga", 0.3341, 0.4998, 0.0532], ["Ga", 0.5002, 0.8342, 0.0531], ["Ga", 0.5008, 0.334, 0.0521], ["Ga", 0.6657, 0.6659, 0.0528], ["Ga", 0.8333, 0.0001, 0.0533], ["Ga", 0.6663, 0.1674, 0.0523], ["Ga", 0.8324, 0.5002, 0.053], ["Ga", 0.0002, 0.8334, 0.0534], ["Ga", 0.9993, 0.3333, 0.0531], ["N", 0.0, 0.5, 0.0661], ["N", 0.1667, 0.8333, 0.0661], ["N", 0.0, 0.0, 0.0661], ["N", 0.1667, 0.3333, 0.0661], ["N", 0.3333, 0.6667, 0.0661], ["N", 0.3333, 0.1667, 0.0661], ["N", 0.5, 0.5, 0.0661], ["N", 0.6667, 0.8333, 0.0661], ["N", 0.5, 0.0, 0.0661], ["N", 0.6667, 0.3333, 0.0661], ["N", 0.8333, 0.6667, 0.0661], ["N", 0.8333, 0.1667, 0.0661], ["Ga", 0.0, 0.5, 0.1061], ["Ga", 0.1667, 0.8333, 0.1061], ["Ga", 0.0, 0.0, 0.1061], ["Ga", 0.1667, 0.3333, 0.1061], ["Ga", 0.3333, 0.6667, 0.1061], ["Ga", 0.3333, 0.1667, 0.1061], ["Ga", 0.5, 0.5, 0.1061], ["Ga", 0.6667, 0.8333, 0.1061], ["Ga", 0.5, 0.0, 0.1061], ["Ga", 0.6667, 0.3333, 0.1061], ["Ga", 0.8333, 0.6667, 0.1061], ["Ga", 0.8333, 0.1667, 0.1061], ["N", 0.1667, 0.6667, 0.1192], ["N", 0.3333, 1.0, 0.1192], ["N", 0.1667, 0.1667, 0.1192], ["N", 0.3333, 0.5, 0.1192], ["N", 0.5, 0.8333, 0.1192], ["N", 0.5, 0.3333, 0.1192], ["N", 0.6667, 0.6667, 0.1192], ["N", 0.8333, 1.0, 0.1192], ["N", 0.6667, 0.1667, 0.1192], ["N", 0.8333, 0.5, 0.1192], ["N", 0.0, 0.8333, 0.1192], ["N", 1.0, 0.3333, 0.1192], ["Ga", 0.1667, 0.6667, 0.1591], ["Ga", 0.3333, 1.0, 0.1591], ["Ga", 0.1667, 0.1667, 0.1591], ["Ga", 0.3333, 0.5, 0.1591], ["Ga", 0.5, 0.8333, 0.1591], ["Ga", 0.5, 0.3333, 0.1591], ["Ga", 0.6667, 0.6667, 0.1591], ["Ga", 0.8333, 1.0, 0.1591], ["Ga", 0.6667, 0.1667, 0.1591], ["Ga", 0.8333, 0.5, 0.1591], ["Ga", 0.0, 0.8333, 0.1591], ["Ga", 1.0, 0.3333, 0.1591], ["N", 0.0, 0.5, 0.1722], ["N", 0.1667, 0.8333, 0.1722], ["N", 0.0, 0.0, 0.1722], ["N", 0.1667, 0.3333, 0.1722], ["N", 0.3333, 0.6667, 0.1722], ["N", 0.3333, 0.1667, 0.1722], ["N", 0.5, 0.5, 0.1722], ["N", 0.6667, 0.8333, 0.1722], ["N", 0.5, 0.0, 0.1722], ["N", 0.6667, 0.3333, 0.1722], ["N", 0.8333, 0.6667, 0.1722], ["N", 0.8333, 0.1667, 0.1722], ["Ga", 0.0, 0.5, 0.2122], ["Ga", 0.1667, 0.8333, 0.2122], ["Ga", 0.0, 0.0, 0.2122], ["Ga", 0.1667, 0.3333, 0.2122], ["Ga", 0.3333, 0.6667, 0.2122], ["Ga", 0.3333, 0.1667, 0.2122], ["Ga", 0.5, 0.5, 0.2122], ["Ga", 0.6667, 0.8333, 0.2122], ["Ga", 0.5, 0.0, 0.2122], ["Ga", 0.6667, 0.3333, 0.2122], ["Ga", 0.8333, 0.6667, 0.2122], ["Ga", 0.8333, 0.1667, 0.2122], ["N", 0.1667, 0.6667, 0.2253], ["N", 0.3333, 1.0, 0.2253], ["N", 0.1667, 0.1667, 0.2253], ["N", 0.3333, 0.5, 0.2253], ["N", 0.5, 0.8333, 0.2253], ["N", 0.5, 0.3333, 0.2253], ["N", 0.6667, 0.6667, 0.2253], ["N", 0.8333, 1.0, 0.2253], ["N", 0.6667, 0.1667, 0.2253], ["N", 0.8333, 0.5, 0.2253], ["N", 0.0, 0.8333, 0.2253], ["N", 1.0, 0.3333, 0.2253], ["H", 0.3333, 1.0, 0.2461], ["H", 0.1667, 0.1667, 0.2461], ["H", 0.3333, 0.5, 0.2461], ["H", 0.5, 0.8333, 0.2461], ["H", 0.6667, 0.6667, 0.2461], ["H", 0.6667, 0.1667, 0.2461], ["H", 0.8333, 0.5, 0.2461], ["H", 0.0, 0.8333, 0.2461], ["H", 1.0, 0.3333, 0.2461], ["Zn", 0.0582, 0.8987, 0.7718], ["Zn", 0.1429, 0.7824, 0.8361], ["O", 0.0479, 0.3329, 0.867], ["O", 0.0076, 0.7137, 0.7597], ["Zn", 0.4872, 0.6622, 0.9472], ["Zn", 0.0018, 0.1926, 0.7769], ["O", 0.2449, 0.0646, 0.762], ["Zr", 0.5161, 0.6581, 0.8348], ["O", 0.5575, 0.163, 0.763], ["Zn", 0.7939, 0.8828, 0.787], ["O", 0.1575, 0.2214, 0.9153], ["Zr", 0.8427, 0.2677, 0.8811], ["O", 0.2162, 0.7476, 0.868], ["O", 0.1171, 0.2604, 0.8094], ["O", 0.816, 0.0723, 0.7847], ["O", 0.1577, 0.5204, 0.769], ["Zn", 0.1756, 0.0069, 0.9476], ["Zn", 0.1952, 0.4792, 0.7343], ["Zn", 0.0886, 0.9318, 0.6953], ["O", 0.3167, 0.794, 0.6538], ["Zr", 0.8493, 0.0041, 0.6357], ["O", 0.8583, 0.8509, 0.7492], ["O", 0.1131, 0.9396, 0.9103], ["Zn", 0.297, 0.5588, 0.6819], ["Zn", 0.9024, 0.8658, 0.839], ["O", 0.6599, 0.8337, 0.6099], ["Zn", 0.6346, 0.341, 0.7444], ["Zn", 0.3314, 0.8324, 0.9504], ["O", 0.6146, 0.9373, 0.7185], ["O", 0.1507, 0.3482, 0.963], ["Zr", 0.1371, 0.5027, 0.9398], ["O", 0.8419, 0.6525, 0.6112], ["O", 0.8498, 0.9818, 0.9188], ["Zn", 0.4966, 0.4618, 0.7023], ["Zn", 0.6512, 0.1541, 0.6315], ["Zr", 0.3757, 0.0215, 0.7874], ["Zr", 0.6658, 0.9791, 0.9342], ["O", 0.7013, 0.3628, 0.9603], ["O", 0.9778, 0.175, 0.655], ["Zr", 0.2761, 0.2355, 0.7408], ["O", 0.8349, 0.6919, 0.9633], ["Zn", 0.5062, 0.3406, 0.6307], ["Zn", 0.9739, 0.5517, 0.7002], ["Zn", 0.0202, 0.037, 0.8953], ["Zn", 0.659, 0.6819, 0.6747], ["O", 0.9002, 0.6113, 0.9084], ["O", 0.6673, 0.982, 0.6553], ["O", 0.3637, 0.1642, 0.6139], ["O", 0.6904, 0.5164, 0.7617], ["Zn", 0.9878, 0.3489, 0.6724], ["O", 0.012, 0.013, 0.9639], ["O", 0.0086, 0.4847, 0.609], ["Zn", 0.8428, 0.5613, 0.8691], ["Zn", 0.6748, 0.1026, 0.776], ["O", 0.1695, 0.6037, 0.7043], ["O", 0.4771, 0.6547, 0.6591], ["Zn", 0.458, 0.7868, 0.7837], ["Zr", 0.8396, 0.6631, 0.7364], ["O", 0.3215, 0.9548, 0.7059], ["O", 0.5962, 0.7397, 0.7717], ["O", 0.3722, 0.6293, 0.8089], ["Zn", 0.3338, 0.4953, 0.627], ["O", 0.3762, 0.5509, 0.8652], ["O", 0.9965, 0.9518, 0.8038], ["O", 0.3012, 0.2703, 0.8578], ["O", 0.7853, 0.4567, 0.7168], ["O", 0.665, 0.8294, 0.9628], ["Zn", 0.2466, 0.4451, 0.7923], ["Zn", 0.7016, 0.0841, 0.6912], ["O", 0.1668, 0.4781, 0.6515], ["O", 0.3492, 0.668, 0.6084], ["O", 0.3176, 0.6556, 0.9644], ["O", 0.8253, 0.1447, 0.9618], ["Zn", 0.4371, 0.9085, 0.7266], ["O", 0.2053, 0.8398, 0.802], ["O", 0.606, 0.1835, 0.6717], ["Zn", 0.8516, 0.491, 0.6268], ["O", 0.8921, 0.4572, 0.6634], ["O", 0.8096, 0.8114, 0.6525], ["O", 0.5079, 0.7983, 0.9173], ["O", 0.4934, 0.9888, 0.6124], ["O", 0.6559, 0.6513, 0.7126], ["Zr", 0.0876, 0.7617, 0.898], ["O", 0.8277, 0.1587, 0.6106], ["Zn", 0.0069, 0.1647, 0.7092], ["O", 0.3258, 0.1755, 0.9617], ["O", 0.5154, 0.9827, 0.9605], ["Zn", 0.8475, 0.8504, 0.9469], ["Zn", 0.4463, 0.136, 0.6945], ["Zn", 0.2057, 0.787, 0.685], ["Zn", 0.7057, 0.3876, 0.6804], ["Zn", 0.7929, 0.2826, 0.9421], ["O", 0.7165, 0.8247, 0.827], ["O", 0.4753, 0.4957, 0.9603], ["O", 0.3534, 0.1369, 0.8162], ["O", 0.1549, 0.8065, 0.6098], ["O", 0.5074, 0.8177, 0.8591], ["O", 0.315, 0.4414, 0.7102], ["O", 0.9781, 0.974, 0.6098], ["O", 0.1927, 0.3338, 0.6075], ["Zn", 0.1724, 0.6443, 0.628], ["Zn", 0.6678, 0.8115, 0.7345], ["O", 0.9808, 0.7353, 0.7025], ["O", 0.3534, 0.8448, 0.7608], ["O", 0.5092, 0.5038, 0.611], ["Zr", 0.2248, 0.3547, 0.8818], ["O", 0.9715, 0.7451, 0.857], ["Zn", 0.0282, 0.317, 0.6233], ["Zn", 0.8427, 0.5451, 0.9459], ["Zr", 0.492, 0.8233, 0.6369], ["O", 0.5296, 0.9738, 0.8043], ["O", 0.8851, 0.2294, 0.7027], ["O", 0.1012, 0.2621, 0.7446], ["Zn", 0.4414, 0.3213, 0.8304], ["Zn", 0.6384, 0.9696, 0.8354], ["Zn", 0.1657, 0.1142, 0.8249], ["O", 0.2128, 0.7055, 0.9188], ["O", 0.7006, 0.1417, 0.9102], ["Zn", 0.3132, 0.3277, 0.9465], ["O", 0.5814, 0.451, 0.6653], ["O", 0.2864, 0.5142, 0.9123], ["O", 0.7908, 0.1277, 0.8507], ["O", 0.1437, 0.9074, 0.6588], ["Zn", 0.9742, 0.1835, 0.8375], ["O", 0.0187, 0.0464, 0.8565], ["O", 0.6729, 0.3293, 0.6132], ["Zn", 0.9979, 0.8266, 0.6311], ["Zn", 0.002, 0.1651, 0.9442], ["Zn", 0.6815, 0.6719, 0.6228], ["O", 0.9998, 0.5226, 0.9639], ["Zn", 0.2925, 0.9777, 0.6304], ["O", 0.3635, 0.3876, 0.7698], ["Zn", 0.1583, 0.6905, 0.7711], ["Zr", 0.3626, 0.7045, 0.8869], ["O", 0.4609, 0.2824, 0.719], ["O", 0.7687, 0.3769, 0.8656], ["Zn", 0.5505, 0.5401, 0.779], ["O", 0.1774, 0.8477, 0.9632], ["O", 0.1364, 0.1049, 0.7092], ["O", 0.5558, 0.5074, 0.8214], ["O", 0.9641, 0.3651, 0.9178]]}, "structure_after_r2scan": {"lattice_angstrom": [[9.567, 5.524, 0.0], [-9.567, 5.524, 0.0], [0.0, 0.0, 48.962]], "sites_fractional": [["Ga", 0.002, 0.4962, 0.5714], ["Ga", 0.1652, 0.8277, 0.5723], ["Ga", 0.9997, 0.9981, 0.5729], ["Ga", 0.1737, 0.3335, 0.5726], ["Ga", 0.3354, 0.666, 0.5715], ["Ga", 0.3347, 0.1635, 0.5763], ["Ga", 0.5005, 0.4996, 0.5727], ["Ga", 0.6666, 0.8354, 0.572], ["Ga", 0.499, 0.9979, 0.5736], ["Ga", 0.6656, 0.3312, 0.5737], ["Ga", 0.8363, 0.665, 0.5725], ["Ga", 0.8314, 0.1647, 0.5726], ["N", 0.1675, 0.6635, 0.559], ["N", 0.3325, 0.9979, 0.5607], ["N", 0.1698, 0.1634, 0.5609], ["N", 0.3372, 0.5009, 0.5589], ["N", 0.5007, 0.8344, 0.5592], ["N", 0.4989, 0.3309, 0.5609], ["N", 0.6692, 0.6674, 0.5603], ["N", 0.834, 0.0001, 0.5595], ["N", 0.665, 0.1656, 0.5602], ["N", 0.8329, 0.4967, 0.5599], ["N", 0.0002, 0.8316, 0.5596], ["N", 0.0018, 0.3286, 0.5598], ["Ga", 0.1669, 0.6666, 0.5196], ["Ga", 0.3335, 0.0005, 0.5207], ["Ga", 0.1677, 0.1661, 0.5207], ["Ga", 0.3338, 0.5001, 0.5196], ["Ga", 0.5001, 0.834, 0.5198], ["Ga", 0.4993, 0.3323, 0.5207], ["Ga", 0.6669, 0.6668, 0.5202], ["Ga", 0.8337, 0.0003, 0.5199], ["Ga", 0.6662, 0.1665, 0.5203], ["Ga", 0.8328, 0.4993, 0.52], ["Ga", 0.0001, 0.8333, 0.52], ["Ga", 0.0004, 0.3323, 0.52], ["N", 0.0, 0.5, 0.5069], ["N", 0.1667, 0.8333, 0.5069], ["N", 0.0, 0.0, 0.5069], ["N", 0.1667, 0.3333, 0.5069], ["N", 0.3333, 0.6667, 0.5069], ["N", 0.3333, 0.1667, 0.5069], ["N", 0.5, 0.5, 0.5069], ["N", 0.6667, 0.8333, 0.5069], ["N", 0.5, 0.0, 0.5069], ["N", 0.6667, 0.3333, 0.5069], ["N", 0.8333, 0.6667, 0.5069], ["N", 0.8333, 0.1667, 0.5069], ["Ga", 0.0, 0.5, 0.467], ["Ga", 0.1667, 0.8333, 0.467], ["Ga", 0.0, 0.0, 0.467], ["Ga", 0.1667, 0.3333, 0.467], ["Ga", 0.3333, 0.6667, 0.467], ["Ga", 0.3333, 0.1667, 0.467], ["Ga", 0.5, 0.5, 0.467], ["Ga", 0.6667, 0.8333, 0.467], ["Ga", 0.5, 0.0, 0.467], ["Ga", 0.6667, 0.3333, 0.467], ["Ga", 0.8333, 0.6667, 0.467], ["Ga", 0.8333, 0.1667, 0.467], ["N", 0.1667, 0.6667, 0.4539], ["N", 0.3333, 1.0, 0.4539], ["N", 0.1667, 0.1667, 0.4539], ["N", 0.3333, 0.5, 0.4539], ["N", 0.5, 0.8333, 0.4539], ["N", 0.5, 0.3333, 0.4539], ["N", 0.6667, 0.6667, 0.4539], ["N", 0.8333, 1.0, 0.4539], ["N", 0.6667, 0.1667, 0.4539], ["N", 0.8333, 0.5, 0.4539], ["N", 0.0, 0.8333, 0.4539], ["N", 1.0, 0.3333, 0.4539], ["Ga", 0.1667, 0.6667, 0.4139], ["Ga", 0.3333, 1.0, 0.4139], ["Ga", 0.1667, 0.1667, 0.4139], ["Ga", 0.3333, 0.5, 0.4139], ["Ga", 0.5, 0.8333, 0.4139], ["Ga", 0.5, 0.3333, 0.4139], ["Ga", 0.6667, 0.6667, 0.4139], ["Ga", 0.8333, 1.0, 0.4139], ["Ga", 0.6667, 0.1667, 0.4139], ["Ga", 0.8333, 0.5, 0.4139], ["Ga", 0.0, 0.8333, 0.4139], ["Ga", 1.0, 0.3333, 0.4139], ["N", 0.0, 0.5, 0.4008], ["N", 0.1667, 0.8333, 0.4008], ["N", 0.0, 0.0, 0.4008], ["N", 0.1667, 0.3333, 0.4008], ["N", 0.3333, 0.6667, 0.4008], ["N", 0.3333, 0.1667, 0.4008], ["N", 0.5, 0.5, 0.4008], ["N", 0.6667, 0.8333, 0.4008], ["N", 0.5, 0.0, 0.4008], ["N", 0.6667, 0.3333, 0.4008], ["N", 0.8333, 0.6667, 0.4008], ["N", 0.8333, 0.1667, 0.4008], ["Ga", 0.0, 0.5, 0.3609], ["Ga", 0.1667, 0.8333, 0.3609], ["Ga", 0.0, 0.0, 0.3609], ["Ga", 0.1667, 0.3333, 0.3609], ["Ga", 0.3333, 0.6667, 0.3609], ["Ga", 0.3333, 0.1667, 0.3609], ["Ga", 0.5, 0.5, 0.3609], ["Ga", 0.6667, 0.8333, 0.3609], ["Ga", 0.5, 0.0, 0.3609], ["Ga", 0.6667, 0.3333, 0.3609], ["Ga", 0.8333, 0.6667, 0.3609], ["Ga", 0.8333, 0.1667, 0.3609], ["N", 0.1667, 0.6667, 0.3478], ["N", 0.3333, 1.0, 0.3478], ["N", 0.1667, 0.1667, 0.3478], ["N", 0.3333, 0.5, 0.3478], ["N", 0.5, 0.8333, 0.3478], ["N", 0.5, 0.3333, 0.3478], ["N", 0.6667, 0.6667, 0.3478], ["N", 0.8333, 1.0, 0.3478], ["N", 0.6667, 0.1667, 0.3478], ["N", 0.8333, 0.5, 0.3478], ["N", 0.0, 0.8333, 0.3478], ["N", 1.0, 0.3333, 0.3478], ["H", 0.3333, 1.0, 0.327], ["H", 0.1667, 0.1667, 0.327], ["H", 0.3333, 0.5, 0.327], ["H", 0.5, 0.8333, 0.327], ["H", 0.6667, 0.6667, 0.327], ["H", 0.6667, 0.1667, 0.327], ["H", 0.8333, 0.5, 0.327], ["H", 0.0, 0.8333, 0.327], ["H", 1.0, 0.3333, 0.327], ["Ga", 0.9979, 0.5055, 0.0015], ["Ga", 0.1661, 0.8359, 0.0007], ["Ga", 0.0029, 0.0044, 0.0016], ["Ga", 0.1638, 0.3366, 0.0012], ["Ga", 0.3303, 0.6652, 0.0022], ["Ga", 0.3351, 0.1698, 0.999], ["Ga", 0.4977, 0.4994, 0.9982], ["Ga", 0.6651, 0.8331, 0.001], ["Ga", 0.5018, 0.0014, 0.9988], ["Ga", 0.67, 0.3391, 0.998], ["Ga", 0.833, 0.6728, 0.0006], ["Ga", 0.8312, 0.1647, 0.0002], ["N", 0.1661, 0.6695, 0.0142], ["N", 0.3371, 0.0042, 0.0126], ["N", 0.169, 0.1723, 0.0134], ["N", 0.3327, 0.4994, 0.0136], ["N", 0.4989, 0.8344, 0.0133], ["N", 0.5025, 0.3362, 0.0118], ["N", 0.6622, 0.6652, 0.0131], ["N", 0.8327, 0.0001, 0.0135], ["N", 0.6663, 0.1695, 0.012], ["N", 0.8317, 0.505, 0.0134], ["N", 0.0009, 0.837, 0.0139], ["N", 0.9955, 0.3346, 0.0131], ["Ga", 0.1665, 0.6673, 0.0535], ["Ga", 0.3344, 0.001, 0.0525], ["Ga", 0.1676, 0.1676, 0.0531], ["Ga", 0.3339, 0.4997, 0.0532], ["Ga", 0.5001, 0.8341, 0.0531], ["Ga", 0.5007, 0.334, 0.0521], ["Ga", 0.6656, 0.6658, 0.0528], ["Ga", 0.8333, 1.0, 0.0532], ["Ga", 0.6662, 0.1673, 0.0523], ["Ga", 0.8325, 0.5004, 0.053], ["Ga", 0.0001, 0.8334, 0.0533], ["Ga", 0.9993, 0.3333, 0.0531], ["N", 0.0, 0.5, 0.0661], ["N", 0.1667, 0.8333, 0.0661], ["N", 0.0, 0.0, 0.0661], ["N", 0.1667, 0.3333, 0.0661], ["N", 0.3333, 0.6667, 0.0661], ["N", 0.3333, 0.1667, 0.0661], ["N", 0.5, 0.5, 0.0661], ["N", 0.6667, 0.8333, 0.0661], ["N", 0.5, 0.0, 0.0661], ["N", 0.6667, 0.3333, 0.0661], ["N", 0.8333, 0.6667, 0.0661], ["N", 0.8333, 0.1667, 0.0661], ["Ga", 0.0, 0.5, 0.1061], ["Ga", 0.1667, 0.8333, 0.1061], ["Ga", 0.0, 0.0, 0.1061], ["Ga", 0.1667, 0.3333, 0.1061], ["Ga", 0.3333, 0.6667, 0.1061], ["Ga", 0.3333, 0.1667, 0.1061], ["Ga", 0.5, 0.5, 0.1061], ["Ga", 0.6667, 0.8333, 0.1061], ["Ga", 0.5, 0.0, 0.1061], ["Ga", 0.6667, 0.3333, 0.1061], ["Ga", 0.8333, 0.6667, 0.1061], ["Ga", 0.8333, 0.1667, 0.1061], ["N", 0.1667, 0.6667, 0.1192], ["N", 0.3333, 1.0, 0.1192], ["N", 0.1667, 0.1667, 0.1192], ["N", 0.3333, 0.5, 0.1192], ["N", 0.5, 0.8333, 0.1192], ["N", 0.5, 0.3333, 0.1192], ["N", 0.6667, 0.6667, 0.1192], ["N", 0.8333, 1.0, 0.1192], ["N", 0.6667, 0.1667, 0.1192], ["N", 0.8333, 0.5, 0.1192], ["N", 0.0, 0.8333, 0.1192], ["N", 1.0, 0.3333, 0.1192], ["Ga", 0.1667, 0.6667, 0.1591], ["Ga", 0.3333, 1.0, 0.1591], ["Ga", 0.1667, 0.1667, 0.1591], ["Ga", 0.3333, 0.5, 0.1591], ["Ga", 0.5, 0.8333, 0.1591], ["Ga", 0.5, 0.3333, 0.1591], ["Ga", 0.6667, 0.6667, 0.1591], ["Ga", 0.8333, 1.0, 0.1591], ["Ga", 0.6667, 0.1667, 0.1591], ["Ga", 0.8333, 0.5, 0.1591], ["Ga", 0.0, 0.8333, 0.1591], ["Ga", 1.0, 0.3333, 0.1591], ["N", 0.0, 0.5, 0.1722], ["N", 0.1667, 0.8333, 0.1722], ["N", 0.0, 0.0, 0.1722], ["N", 0.1667, 0.3333, 0.1722], ["N", 0.3333, 0.6667, 0.1722], ["N", 0.3333, 0.1667, 0.1722], ["N", 0.5, 0.5, 0.1722], ["N", 0.6667, 0.8333, 0.1722], ["N", 0.5, 0.0, 0.1722], ["N", 0.6667, 0.3333, 0.1722], ["N", 0.8333, 0.6667, 0.1722], ["N", 0.8333, 0.1667, 0.1722], ["Ga", 0.0, 0.5, 0.2122], ["Ga", 0.1667, 0.8333, 0.2122], ["Ga", 0.0, 0.0, 0.2122], ["Ga", 0.1667, 0.3333, 0.2122], ["Ga", 0.3333, 0.6667, 0.2122], ["Ga", 0.3333, 0.1667, 0.2122], ["Ga", 0.5, 0.5, 0.2122], ["Ga", 0.6667, 0.8333, 0.2122], ["Ga", 0.5, 0.0, 0.2122], ["Ga", 0.6667, 0.3333, 0.2122], ["Ga", 0.8333, 0.6667, 0.2122], ["Ga", 0.8333, 0.1667, 0.2122], ["N", 0.1667, 0.6667, 0.2253], ["N", 0.3333, 1.0, 0.2253], ["N", 0.1667, 0.1667, 0.2253], ["N", 0.3333, 0.5, 0.2253], ["N", 0.5, 0.8333, 0.2253], ["N", 0.5, 0.3333, 0.2253], ["N", 0.6667, 0.6667, 0.2253], ["N", 0.8333, 1.0, 0.2253], ["N", 0.6667, 0.1667, 0.2253], ["N", 0.8333, 0.5, 0.2253], ["N", 0.0, 0.8333, 0.2253], ["N", 1.0, 0.3333, 0.2253], ["H", 0.3333, 1.0, 0.2461], ["H", 0.1667, 0.1667, 0.2461], ["H", 0.3333, 0.5, 0.2461], ["H", 0.5, 0.8333, 0.2461], ["H", 0.6667, 0.6667, 0.2461], ["H", 0.6667, 0.1667, 0.2461], ["H", 0.8333, 0.5, 0.2461], ["H", 0.0, 0.8333, 0.2461], ["H", 1.0, 0.3333, 0.2461], ["Zn", 0.054, 0.8594, 0.778], ["Zn", 0.1434, 0.7616, 0.8362], ["O", 0.0407, 0.326, 0.8671], ["O", 0.9871, 0.698, 0.7556], ["Zn", 0.4862, 0.6605, 0.9469], ["Zn", 0.9877, 0.1132, 0.7805], ["O", 0.228, 0.0294, 0.7623], ["Zr", 0.4938, 0.649, 0.8313], ["O", 0.5399, 0.1344, 0.758], ["Zn", 0.7418, 0.8473, 0.7869], ["O", 0.1561, 0.219, 0.9146], ["Zr", 0.8354, 0.2616, 0.8813], ["O", 0.207, 0.7281, 0.8684], ["O", 0.0969, 0.2476, 0.8106], ["O", 0.7943, 0.047, 0.7881], ["O", 0.1827, 0.5343, 0.7654], ["Zn", 0.1737, 0.0052, 0.9472], ["Zn", 0.223, 0.4196, 0.7435], ["Zn", 0.0255, 0.9087, 0.6906], ["O", 0.326, 0.8266, 0.6532], ["Zr", 0.8457, 0.0091, 0.6361], ["O", 0.8052, 0.8207, 0.7519], ["O", 0.1087, 0.9335, 0.9104], ["Zn", 0.2453, 0.557, 0.6877], ["Zn", 0.8954, 0.8591, 0.8372], ["O", 0.6597, 0.8396, 0.61], ["Zn", 0.6147, 0.3227, 0.7426], ["Zn", 0.3285, 0.8293, 0.95], ["O", 0.6109, 0.9505, 0.7244], ["O", 0.1486, 0.3469, 0.9628], ["Zr", 0.1352, 0.5008, 0.9394], ["O", 0.8356, 0.6558, 0.6111], ["O", 0.8477, 0.9801, 0.9191], ["Zn", 0.462, 0.4477, 0.7001], ["Zn", 0.6497, 0.1596, 0.6304], ["Zr", 0.3664, 0.9995, 0.7888], ["Zr", 0.6634, 0.9765, 0.9343], ["O", 0.7003, 0.3615, 0.9607], ["O", 0.9699, 0.1843, 0.655], ["Zr", 0.2519, 0.176, 0.7376], ["O", 0.834, 0.6901, 0.9632], ["Zn", 0.4981, 0.3403, 0.63], ["Zn", 0.9519, 0.575, 0.6962], ["Zn", 0.0165, 0.0306, 0.8952], ["Zn", 0.657, 0.6826, 0.6764], ["O", 0.8988, 0.6031, 0.9083], ["O", 0.6653, 0.9775, 0.6574], ["O", 0.358, 0.1601, 0.6142], ["O", 0.6645, 0.4919, 0.7625], ["Zn", 0.9615, 0.3443, 0.6731], ["O", 0.0107, 0.0133, 0.9639], ["O", 0.0027, 0.4874, 0.6089], ["Zn", 0.8391, 0.5574, 0.8682], ["Zn", 0.66, 0.0696, 0.7709], ["O", 0.1493, 0.6479, 0.7055], ["O", 0.4726, 0.6561, 0.6576], ["Zn", 0.3705, 0.7136, 0.779], ["Zr", 0.8018, 0.6465, 0.7375], ["O", 0.3178, 0.9829, 0.7074], ["O", 0.5381, 0.7005, 0.7738], ["O", 0.3175, 0.6091, 0.8137], ["Zn", 0.3376, 0.5074, 0.6301], ["O", 0.3831, 0.5454, 0.8655], ["O", 0.9993, 0.9572, 0.8028], ["O", 0.2924, 0.2597, 0.8571], ["O", 0.7665, 0.4509, 0.7163], ["O", 0.6637, 0.8269, 0.9629], ["Zn", 0.1845, 0.4316, 0.7982], ["Zn", 0.6913, 0.0771, 0.6927], ["O", 0.1507, 0.4943, 0.6535], ["O", 0.3431, 0.6733, 0.6091], ["O", 0.3161, 0.6528, 0.9643], ["O", 0.8222, 0.1418, 0.9621], ["Zn", 0.4427, 0.9584, 0.7304], ["O", 0.1866, 0.8325, 0.8029], ["O", 0.6059, 0.1839, 0.6697], ["Zn", 0.8445, 0.4929, 0.6259], ["O", 0.877, 0.4592, 0.663], ["O", 0.8047, 0.8154, 0.6534], ["O", 0.5069, 0.7959, 0.917], ["O", 0.4993, 0.9928, 0.6115], ["O", 0.6133, 0.6341, 0.7134], ["Zr", 0.0829, 0.7555, 0.8976], ["O", 0.8225, 0.16, 0.6107], ["Zn", 0.9917, 0.163, 0.7118], ["O", 0.3236, 0.1746, 0.9616], ["O", 0.513, 0.9793, 0.9608], ["Zn", 0.8468, 0.8494, 0.9471], ["Zn", 0.4433, 0.1446, 0.6892], ["Zn", 0.2165, 0.8231, 0.6845], ["Zn", 0.6901, 0.387, 0.6802], ["Zn", 0.7892, 0.2795, 0.9423], ["O", 0.7046, 0.8055, 0.8261], ["O", 0.4712, 0.4931, 0.9603], ["O", 0.3469, 0.1283, 0.8155], ["O", 0.1509, 0.8077, 0.6097], ["O", 0.4997, 0.8107, 0.8572], ["O", 0.2825, 0.4317, 0.7065], ["O", 0.9748, 0.9783, 0.6101], ["O", 0.1956, 0.3492, 0.6095], ["Zn", 0.168, 0.6508, 0.6285], ["Zn", 0.621, 0.7879, 0.7359], ["O", 0.9056, 0.7223, 0.7], ["O", 0.3266, 0.8327, 0.7584], ["O", 0.5074, 0.5067, 0.6108], ["Zr", 0.2203, 0.3499, 0.8808], ["O", 0.9685, 0.7396, 0.8569], ["Zn", 0.028, 0.3288, 0.6246], ["Zn", 0.8424, 0.543, 0.9458], ["Zr", 0.4921, 0.8271, 0.6372], ["O", 0.5164, 0.9635, 0.8033], ["O", 0.8715, 0.2278, 0.704], ["O", 0.0805, 0.2091, 0.748], ["Zn", 0.4325, 0.3108, 0.8291], ["Zn", 0.6332, 0.9649, 0.8325], ["Zn", 0.1642, 0.1081, 0.827], ["O", 0.2117, 0.7046, 0.9189], ["O", 0.6951, 0.1392, 0.9111], ["Zn", 0.3095, 0.3253, 0.9459], ["O", 0.5643, 0.4455, 0.6648], ["O", 0.2811, 0.5086, 0.9116], ["O", 0.7759, 0.1138, 0.8526], ["O", 0.1279, 0.9016, 0.659], ["Zn", 0.9563, 0.1684, 0.8382], ["O", 0.0075, 0.0356, 0.8566], ["O", 0.6673, 0.332, 0.6123], ["Zn", 0.9923, 0.8265, 0.6297], ["Zn", 0.9988, 0.1643, 0.9434], ["Zn", 0.6749, 0.6744, 0.6241], ["O", 0.9999, 0.5217, 0.9639], ["Zn", 0.2916, 0.9748, 0.6309], ["O", 0.3397, 0.3534, 0.7626], ["Zn", 0.141, 0.6707, 0.7474], ["Zr", 0.3641, 0.6994, 0.8862], ["O", 0.445, 0.275, 0.7162], ["O", 0.7622, 0.3722, 0.8661], ["Zn", 0.5121, 0.5055, 0.7765], ["O", 0.1776, 0.8483, 0.9636], ["O", 0.1076, 0.0854, 0.7058], ["O", 0.5248, 0.494, 0.8183], ["O", 0.9605, 0.3565, 0.9185]]}, "definitions": "The barrier for holes is the channel's valence edge less the insulator's, and that for electrons is the insulator's conduction edge less the channel's. By our own rule, the glass's valence edge passes over one filled level for every 20 anions, which in oxides usually puts it 0.2 to 0.7 eV under the highest, and with nitrogen can put it further. Its conduction edge passes over up to as many empty levels that are spread over fewer than ten atoms.", "run_times": ["r²SCAN and HSE06 on the channel's crystal (4 atoms): 11 s on 16 vCPUs (Intel Xeon).", "melt, quench and vibrations of the glass with PET-MAD, 6 runs (132 atoms): 3,112 to 4,442 s each on 4 vCPUs (AMD EPYC).", "r²SCAN relaxation of the glass in the DFT code, 6 runs (132 atoms): 168 to 598 s each on 16 vCPUs (AMD EPYC).", "levels of the glass in the DFT code, once with HSE06 and twice with dielectric-dependent PBE0, 6 runs (132 atoms): 470 to 1,193 s each on 16 vCPUs (AMD EPYC, Intel Xeon).", "melt and quench of the insulator on the channel with PET-MAD, 10 runs (309 atoms): 808 to 10,649 s each on 16 vCPUs (AMD EPYC, Intel Xeon).", "r²SCAN relaxation of the stack in the DFT code, 10 runs (399 atoms): 396 to 1,175 s each on 16 vCPUs (AMD EPYC, Intel Xeon)."]}